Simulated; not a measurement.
{"formula": "Na4HgI4", "space_group": "I4/m", "property": "band gap", "method": {"name": "HSE06, without phonons or spin–orbit coupling, but for the values that name the coupling", "program": "dft"}, "notes": ["The change that spin–orbit coupling makes to the gap is from HSE06 made self-consistent with it.", "Coordinates of k are in the reciprocal axes of the conventional cell."], "caution": "The crystal's structure or ground state is in some doubt; see the notes after the results.", "values": {"band_gap_eV": 4.58, "gap_type": "direct", "valence_top_at": "zone-boundary point k = (0.5, 0.5, 0)", "conduction_bottom_at": "zone-boundary point k = (0.5, 0.5, 0)", "least_direct_gap_eV": 4.58, "band_gap_with_spin_orbit_eV": 4.21, "least_direct_gap_with_spin_orbit_eV": 4.21}, "structure": {"cell": {"a": 10.168, "c": 6.258}, "sites": [["Na", "8h", 0.1064, 0.3238, 0], ["Hg", "2a", 0, 0, 0], ["I", "8h", 0.198, 0.6137, 0]], "relaxed_in": "r²SCAN+rVV10", "starting_structure": "a calculated one from the Alexandria database"}, "ground_state": {"method": "r²SCAN+rVV10", "program": "dft", "energy_above_hull_meV_per_atom": 104, "band_gap_eV": 4.09, "band_gap_with_spin_orbit_eV": 3.69, "magnetic_order": "none"}, "notes_on_the_results": {"notes": ["The remaining notes are on the crystal's structure and ground state.", "The crystal's relaxation moved far from the starting structure."], "on_the_method": {"known_error": "In our tests on ten ionic halides to which it gave 4 to 6 eV, HSE06 was 1.1 to 2.6 eV narrower than the measured band gap."}}, "run_times": {"this_property": ["HSE06 single point with band energies, 2 runs (9 atoms, 3×3×3 k-mesh): 11 s (bands at 1 k-point) and 13 s (bands at 5 k-points) on 16 vCPUs (Intel Xeon).", "HSE06+SOC single point with band energies (9 atoms, 3×3×3 k-mesh, bands at 1 k-point): 42 s on 32 vCPUs (Intel Xeon).", "Together these used 29 vCPU-minutes."]}}